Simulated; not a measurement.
{"material": "amorphous Zr₀.₇Er₀.₃O₁.₈₅ on 4H-SiC", "family": "amorphous insulators on GaN and silicon carbide", "design": {"channel": "4H-SiC", "host": "Zr", "guest": "Er", "share": 0.3, "nitrogen": 0}, "what": "one cell of amorphous Zr₀.₇Er₀.₃O₁.₈₅", "formula": "Er10Zr24O63", "method": "Quenched from the melt with the learned potential PET-MAD, which also gave the vibrations, and relaxed with its cell in r²SCAN (our DFT code). The gap with vibrations is from one snapshot, so its difference from the gap at rest is noisy. A gap is at Γ. It passes over one filled level for every 20 anions, and up to as many empty ones that are spread over fewer than ten atoms. The optical permittivity is from r²SCAN in VASP.", "check_against_measurements": {"summary": "Barriers for holes were compared with 18 photoemission values from three groups, mostly of simple oxides on GaN. A change of insulator within one group's values was 0.63 eV off, against 1.03 eV for predicting no change, but among the metal oxides alone it was hardly better than predicting no change. Barriers for electrons failed the same check (1.6 eV off, no better than no change), and oxynitrides, the interface's own dipole and the other properties are unchecked.", "properties": {"barrier for holes": {"bar": "missed, with an error in a change of 0.63 eV, where 0.5 was allowed and predicting no change gives 1.03", "least_change_taken_as_resolved": "0.65 eV"}}, "failed": {"barrier for electrons": "an error in a change of 1.63 eV, against a bar of 0.50 and 1.60 for predicting no change"}}, "known_limit": "Against 12 measured cases on GaN and SiC, ten of this method's conduction edges were within about 0.8 eV, as often high as low. MgO's was about 3 eV too low, and that of an oxide of Al and Ti 1.5 eV too high. So a change in the barrier for electrons between insulators was no better than predicting none. Where our DFT code holds a lanthanide's 4f shell in the core, it uses pslibrary's PAW files with an added f projector. That projector was set by agreement with VASP, so a repeat in VASP isn't wholly independent.", "caveats": ["The learned potential treated Er as Y. DFT has Er with its 4f shell in the core, so the edges leave out any 4f levels.", "By our own rule, a cell is partly crystallised if its cations' strongest Bragg peak is over half a perfect crystal's. Glassy ones have 0.15 to 0.4 of it, and some lie between.", "The hybrid's gaps of these glasses can miss those of real films by about 2 eV either way. Silica's is 9.9 eV against a measured 8.9 (Afanas'ev and Stesmans, 2000), and MgO's barriers on GaN are 2.3 eV for holes and 0.1 for electrons, against a measured 1.2 and 2.8 (Supardan and colleagues, 2019)."], "quench_ps": 13.8, "partly_crystallised": false, "density_g_cm3": 6.392, "optical_permittivity_zz": 4.361, "gap_ev": {"r2scan": 4.175, "hse06": 5.262, "dielectric_dependent_pbe0": 5.832, "dielectric_dependent_pbe0_with_vibrations": 5.536}, "cations": {"Er": {"anions_around": 7.2, "median_bond_angstrom": 2.289}, "Zr": {"anions_around": 6.5, "median_bond_angstrom": 2.137}}, "largest_force_left_ev_angstrom": 0.05, "structure_from_learned_potential": {"lattice_angstrom": [[10.853, 0.0, 0.0], [0.0, 10.853, 0.0], [0.0, 0.0, 10.853]], "sites_fractional": [["O", 0.6484, 0.3537, 0.6205], ["Zr", 0.4709, 0.9647, 0.4946], ["O", 0.789, 0.0538, 0.0377], ["O", 0.8311, 0.3967, 0.9764], ["Zr", 0.2185, 0.576, 0.8278], ["Zr", 0.8882, 0.9611, 0.6981], ["O", 0.9762, 0.7444, 0.9837], ["Zr", 0.986, 0.5709, 0.3768], ["O", 0.0572, 0.6996, 0.2619], ["O", 0.8689, 0.5224, 0.5367], ["Er", 0.9747, 0.3434, 0.6258], ["O", 0.0229, 0.208, 0.085], ["O", 0.1035, 0.5507, 0.0043], ["O", 0.211, 0.9633, 0.8019], ["O", 0.0532, 0.0309, 0.6308], ["Er", 0.1947, 0.1012, 0.1223], ["Zr", 0.7673, 0.1226, 0.4769], ["Zr", 0.9625, 0.2528, 0.2671], ["O", 0.2917, 0.4762, 0.341], ["Zr", 0.6561, 0.7277, 0.775], ["O", 0.3503, 0.252, 0.4544], ["O", 0.7684, 0.8941, 0.8544], ["O", 0.3973, 0.0481, 0.3297], ["Er", 0.2099, 0.4504, 0.1517], ["O", 0.5872, 0.0901, 0.564], ["O", 0.0097, 0.8144, 0.7295], ["O", 0.8492, 0.7325, 0.3708], ["O", 0.5029, 0.0514, 0.8126], ["O", 0.1209, 0.1669, 0.3036], ["Zr", 0.6969, 0.4116, 0.128], ["O", 0.8705, 0.0705, 0.31], ["O", 0.3206, 0.2752, 0.1625], ["Er", 0.425, 0.2967, 0.9747], ["O", 0.8855, 0.2711, 0.4523], ["O", 0.5627, 0.243, 0.1279], ["O", 0.6133, 0.931, 0.3596], ["O", 0.0928, 0.4519, 0.4955], ["O", 0.3073, 0.9612, 0.5783], ["O", 0.6397, 0.6087, 0.6222], ["Zr", 0.9116, 0.9115, 0.0115], ["Zr", 0.6094, 0.1965, 0.7204], ["Er", 0.3775, 0.8651, 0.7875], ["Er", 0.6851, 0.4603, 0.4508], ["O", 0.253, 0.7219, 0.6961], ["O", 0.7959, 0.7892, 0.6552], ["O", 0.3059, 0.4724, 0.6956], ["Zr", 0.6271, 0.994, 0.9339], ["O", 0.2478, 0.1819, 0.9348], ["Zr", 0.9201, 0.5622, 0.953], ["Zr", 0.4591, 0.2711, 0.2956], ["O", 0.327, 0.6253, 0.1614], ["O", 0.0327, 0.5369, 0.772], ["O", 0.9896, 0.2652, 0.8141], ["O", 0.0487, 0.6968, 0.5236], ["O", 0.9737, 0.0394, 0.8771], ["O", 0.4829, 0.3176, 0.7832], ["O", 0.5063, 0.6086, 0.8187], ["Zr", 0.1451, 0.8454, 0.6055], ["Er", 0.1591, 0.7538, 0.0947], ["O", 0.8419, 0.9498, 0.5042], ["O", 0.806, 0.6186, 0.8164], ["O", 0.2974, 0.7179, 0.9311], ["Er", 0.1956, 0.1061, 0.4754], ["O", 0.4513, 0.4976, 0.5049], ["O", 0.8032, 0.2604, 0.1614], ["O", 0.3245, 0.4756, 0.9568], ["O", 0.1636, 0.2497, 0.6264], ["Er", 0.6889, 0.0877, 0.2077], ["Zr", 0.1364, 0.1304, 0.7941], ["O", 0.541, 0.8428, 0.6339], ["O", 0.5402, 0.7193, 0.1638], ["O", 0.4059, 0.7863, 0.38], ["O", 0.7967, 0.5044, 0.279], ["O", 0.6982, 0.1793, 0.8793], ["Zr", 0.269, 0.4069, 0.5201], ["O", 0.7654, 0.5999, 0.067], ["Zr", 0.442, 0.892, 0.2216], ["O", 0.545, 0.813, 0.9121], ["Zr", 0.4551, 0.628, 0.0066], ["O", 0.5461, 0.4388, 0.2776], ["O", 0.6196, 0.6428, 0.3728], ["O", 0.1061, 0.9211, 0.4214], ["O", 0.0329, 0.4278, 0.2541], ["Zr", 0.7294, 0.6928, 0.2185], ["Zr", 0.9571, 0.8888, 0.3231], ["Zr", 0.5073, 0.4801, 0.684], ["Zr", 0.9278, 0.6521, 0.6629], ["O", 0.5515, 0.4685, 0.0251], ["Er", 0.6884, 0.7865, 0.492], ["O", 0.6363, 0.2177, 0.3655], ["O", 0.0441, 0.9363, 0.1437], ["O", 0.8086, 0.8532, 0.1674], ["O", 0.2919, 0.9119, 0.1242], ["Zr", 0.4338, 0.6051, 0.3287], ["O", 0.5494, 0.9868, 0.1011], ["Zr", 0.8804, 0.2146, 0.9597], ["O", 0.8042, 0.1365, 0.6609]]}, "structure_after_r2scan": {"lattice_angstrom": [[10.789, -0.275, 0.043], [-0.275, 10.688, 0.159], [0.043, 0.159, 10.98]], "sites_fractional": [["O", 0.643, 0.3564, 0.6214], ["Zr", 0.4724, 0.9595, 0.4932], ["O", 0.7928, 0.0552, 0.0402], ["O", 0.827, 0.3969, 0.9734], ["Zr", 0.217, 0.5746, 0.8277], ["Zr", 0.8904, 0.9613, 0.6966], ["O", 0.9819, 0.7504, 0.9834], ["Zr", 0.9838, 0.5681, 0.38], ["O", 0.053, 0.7059, 0.2625], ["O", 0.8628, 0.5079, 0.5395], ["Er", 0.9678, 0.3311, 0.6179], ["O", 0.0305, 0.2191, 0.0828], ["O", 0.102, 0.5522, 0.0105], ["O", 0.2201, 0.9687, 0.7935], ["O", 0.0575, 0.032, 0.6311], ["Er", 0.1918, 0.1064, 0.1204], ["Zr", 0.7596, 0.1111, 0.4728], ["Zr", 0.9647, 0.2481, 0.2659], ["O", 0.2819, 0.484, 0.3428], ["Zr", 0.6535, 0.7268, 0.7773], ["O", 0.3434, 0.2517, 0.4464], ["O", 0.7692, 0.8925, 0.8561], ["O", 0.4208, 0.0515, 0.3143], ["Er", 0.2081, 0.4505, 0.154], ["O", 0.5781, 0.0986, 0.5636], ["O", 0.0054, 0.8106, 0.7279], ["O", 0.8474, 0.7331, 0.3763], ["O", 0.507, 0.0421, 0.8127], ["O", 0.1225, 0.1623, 0.3007], ["Zr", 0.6959, 0.4087, 0.1306], ["O", 0.8671, 0.0666, 0.3021], ["O", 0.3202, 0.2789, 0.1619], ["Er", 0.4239, 0.3062, 0.9794], ["O", 0.8947, 0.2569, 0.4482], ["O", 0.5643, 0.2432, 0.1236], ["O", 0.6362, 0.9514, 0.3788], ["O", 0.0897, 0.4524, 0.4992], ["O", 0.3052, 0.9665, 0.5664], ["O", 0.6406, 0.6103, 0.6251], ["Zr", 0.9135, 0.9137, 0.0132], ["Zr", 0.6089, 0.1954, 0.7214], ["Er", 0.378, 0.8643, 0.7877], ["Er", 0.675, 0.4527, 0.4476], ["O", 0.2537, 0.7225, 0.6954], ["O", 0.793, 0.7895, 0.6554], ["O", 0.3017, 0.4702, 0.6972], ["Zr", 0.6329, 0.9925, 0.935], ["O", 0.2506, 0.1829, 0.9358], ["Zr", 0.9204, 0.5666, 0.9534], ["Zr", 0.4568, 0.2579, 0.2942], ["O", 0.3225, 0.6341, 0.1601], ["O", 0.0276, 0.5448, 0.7785], ["O", 0.994, 0.2694, 0.8093], ["O", 0.0441, 0.6926, 0.5274], ["O", 0.9811, 0.0401, 0.8765], ["O", 0.4844, 0.3133, 0.7909], ["O", 0.4983, 0.6054, 0.8175], ["Zr", 0.1429, 0.8424, 0.6058], ["Er", 0.1558, 0.7531, 0.0926], ["O", 0.8505, 0.9501, 0.5067], ["O", 0.7986, 0.6198, 0.8221], ["O", 0.2954, 0.7213, 0.9285], ["Er", 0.1863, 0.1072, 0.4775], ["O", 0.4511, 0.494, 0.5042], ["O", 0.8076, 0.2627, 0.1605], ["O", 0.3196, 0.4761, 0.9633], ["O", 0.1629, 0.2512, 0.6213], ["Er", 0.689, 0.0924, 0.2072], ["Zr", 0.1432, 0.1329, 0.7936], ["O", 0.5382, 0.8433, 0.6321], ["O", 0.5426, 0.7163, 0.1686], ["O", 0.4165, 0.7893, 0.3797], ["O", 0.7952, 0.5008, 0.2853], ["O", 0.7075, 0.1766, 0.8736], ["Zr", 0.2646, 0.4056, 0.5209], ["O", 0.7722, 0.5968, 0.0743], ["Zr", 0.4353, 0.8894, 0.2146], ["O", 0.5426, 0.8073, 0.9159], ["Zr", 0.4531, 0.6317, 0.0073], ["O", 0.5394, 0.4393, 0.2755], ["O", 0.6209, 0.6405, 0.3789], ["O", 0.1055, 0.9207, 0.4233], ["O", 0.0344, 0.4301, 0.2589], ["Zr", 0.7309, 0.6868, 0.2232], ["Zr", 0.9588, 0.8904, 0.321], ["Zr", 0.5037, 0.478, 0.6844], ["Zr", 0.9155, 0.6443, 0.6632], ["O", 0.5516, 0.4754, 0.027], ["Er", 0.6892, 0.7858, 0.4939], ["O", 0.6418, 0.2297, 0.3604], ["O", 0.0468, 0.9413, 0.1409], ["O", 0.8121, 0.8494, 0.1684], ["O", 0.2881, 0.9167, 0.1214], ["Zr", 0.4354, 0.6016, 0.3267], ["O", 0.558, 0.9795, 0.1026], ["Zr", 0.8863, 0.221, 0.9578], ["O", 0.8026, 0.1346, 0.6549]]}, "run_times": ["r²SCAN and HSE06 on the channel's crystal in our DFT code (8 atoms): 8 s on 16 vCPUs (Intel Xeon).", "melt, quench and vibrations of the glass with PET-MAD, 6 runs (97 atoms): 1,962 to 2,021 s each on 4 vCPUs (AMD EPYC).", "r²SCAN relaxation of the glass in our DFT code, 6 runs (97 atoms): 93 to 653 s each on 16 vCPUs (AMD EPYC, Intel Xeon).", "levels of the glass in our DFT code, once with HSE06 and twice with dielectric-dependent PBE0, 6 runs (97 atoms): 244 to 417 s each on 16 vCPUs (AMD EPYC, Intel Xeon).", "melt and quench of the insulator on the channel with PET-MAD, 10 runs (274 atoms): 633 to 9,001 s each on 16 vCPUs (AMD EPYC, Intel Xeon).", "r²SCAN relaxation of the stack in our DFT code, 10 runs (370 atoms): 206 to 594 s each on 16 vCPUs (AMD EPYC, Intel Xeon)."]}